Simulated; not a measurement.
{"formula": "MnRhIrO6", "space_group": "P-31c", "property": "Bader charges", "method": {"name": "r²SCAN+U (U = 1.7 eV on Mn), with Bader's analysis of the density", "program": "our DFT code", "known_error": "In our tests on over 100 crystals, our DFT code's and VASP's mean charges of an element differed by 0.01 e in the median, and by about 0.3 e at most, in perchlorates, where our DFT code's match a calculation with all the electrons."}, "notes": ["A Bader charge is not an oxidation state: in a salt it's usually smaller, and in an alloy it also counts how the atoms share the space.", "Our own script averages the atoms' charges, and gives any maximum of the density on a bond between two like atoms of a non-metal or metalloid to those atoms.", "Electrons between the atoms, as in an electride, count as an atom's unless the density has a maximum there.", "The values leave out spin–orbit coupling.", "The remaining notes are on the crystal's structure and ground state.", "The magnetic orders were compared without spin–orbit coupling, which is strong on Rh and Ir, and can change which is lowest.", "r²SCAN+U can choose the wrong magnetic order, or give one to a crystal that really has none."], "caution": "The crystal's structure or ground state is in some doubt; see the notes after the results.", "values": {"mean_charges_e": {"Mn": 1.83, "Rh": 1.64, "Ir": 2.08, "O": -0.92}, "mean_basin_volumes_Å3": {"Mn": 8.5, "Rh": 10.6, "Ir": 10.9, "O": 10.9}}, "structure": {"cell": {"a": 5.034, "c": 8.692}, "sites": [["Mn", "2b", 0, 0, 0], ["Rh", "2c", "1/3", "2/3", 0.25], ["Ir", "2d", "2/3", "1/3", 0.25], ["O", "12i", 0.0043, 0.3487, 0.6265]], "relaxed_in": "r²SCAN+U (U = 1.7 eV on Mn)", "starting_structure": "a calculated one from the Alexandria database"}, "ground_state": {"method": "r²SCAN+U", "program": "our DFT code", "energy_above_hull_meV_per_atom": 153, "magnetic_order": "ferrimagnetic", "kind_of_order_is_decided_in_this_method": false}, "notes_on_the_results": {"notes": ["The remaining notes are on the crystal's structure and ground state.", "The crystal comes out as a metal with its U, which suits insulators: a U favours moments, and an order of charges or orbitals that would open a gap can be missed."]}, "run_times": {"this_property": ["Our DFT code, r²SCAN+U single point with Bader charges (18 atoms, 600 k-points, spin-polarised): 44 s on 16 vCPUs (AMD EPYC)."]}}